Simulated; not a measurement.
{"formula": "NaHgCdF6", "space_group": "Pc", "property": "band gap", "method": {"name": "HSE06, without phonons or spin–orbit coupling, but for the values that name the coupling", "program": "dft", "known_error": "We have no test on such magnets, and in our tests on 44 magnetic insulators of 3d metals HSE06 missed the measured gap by 0.7 eV on average."}, "notes": ["Whether the gap is direct is judged in the zone of the magnetic cell, which is twice as large as the crystal's primitive cell and folds its bands.", "That is with the moments along c, and is only an estimate, since a magnet's band edges may be other states in the two methods.", "The remaining notes are on the crystal's structure and ground state.", "r²SCAN can choose the wrong magnetic order, or give one to a crystal that really has none."], "caution": "The crystal's structure or ground state is in some doubt; see the notes after the results.", "values": {"band_gap_eV": 1.85, "gap_type": "direct", "least_direct_gap_eV": 1.85, "band_gap_with_spin_orbit_eV": 1.82, "sizes_of_the_largest_moments_within_atomic_spheres_μB": {"Hg": 0.34, "F": 0.17}}, "structure": {"cell": {"a": 3.93, "b": 5.386, "c": 12.144, "beta": 108.84}, "sites": [["Na", "2a", 0, 0.2407, 0], ["Hg", "2a", 0.3375, 0.2481, 0.335], ["Cd", "2a", 0.6336, 0.2605, 0.658], ["F", "2a", 0.117, 0.0629, 0.6551], ["F", "2a", 0.247, 0.4392, 0.1804], ["F", "2a", 0.4297, 0.0251, 0.4813], ["F", "2a", 0.5521, 0.49, 0.0094], ["F", "2a", 0.7493, 0.0074, 0.3189], ["F", "2a", 0.9143, 0.4977, 0.8329]], "relaxed_in": "r²SCAN", "starting_structure": "a calculated one from the Alexandria database"}, "ground_state": {"method": "r²SCAN", "program": "dft", "energy_above_hull_meV_per_atom": 54, "band_gap_eV": 0.72, "band_gap_with_spin_orbit_eV": 0.69, "magnetic_order": "antiferromagnetic", "kind_of_order_is_decided_in_this_method": false}, "notes_on_the_results": {"notes": ["The gap with spin–orbit coupling is HSE06's, less the 0.03 eV that the coupling takes from the gap in r²SCAN on this structure.", "The remaining notes are on the crystal's structure and ground state.", "The crystal's relaxation began in space group P4_2nm with 18 atoms in the primitive cell, and didn't keep that symmetry.", "The magnetic order is undecided, since the lowest states are too close to rank with confidence.", "The gap depends on the order: in r²SCAN and on the same k-points, another state, with a net moment of 1.0 μB per formula unit, has a gap that is 0.13 eV narrower."]}, "run_times": {"this_property": ["HSE06 single point with band energies (36 atoms, 24 k-points, bands at 4 k-points, spin-polarised): 3.5 min on 32 vCPUs (Intel Xeon)."]}}